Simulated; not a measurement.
{"formula": "Ni3PtSi4", "space_group": "P2_1/m", "property": "surface energy and work function", "of": {"face": "(1 0 0)", "terminations": ["2 Si, with 4 Ni at 0.88 Å beneath it as cut", "Si, with Si at 0.12 Å and Ni2Pt2 at 1.05 Å beneath it as cut"]}, "method": {"name": "r²SCAN on a slab", "program": "dft", "known_error": "In our r²SCAN tests, work functions were 0.2 eV too low on average and up to 0.7 (37 faces of 16 crystals), and five elements' mean surface energies within 21% of measurement; compounds' are untested."}, "notes": ["The slab has no spin, so any moment that Ni would take up at the face is left out.", "The surface stress is rough: in our test on one face of a metal, it went from 0.8 to 1.9 N/m with the mesh and the thickness.", "The cut breaks 23.1 Ni–Si (2.26 to 2.45 Å), 7.7 Pt–Si (2.39 to 2.54 Å), 5.1 Ni–Ni (2.68 to 2.71 Å) and 5.1 Ni–Pt (2.69 to 2.70 Å) bonds per nm², for the two new faces together.", "The slab's two sides differ, so its energy and stress are their means, and any pair of numbers is in the order of the terminations.", "The slab is bare and stoichiometric. A learned potential (PET-OMat) chose its cut and starting positions, from which r²SCAN relaxed it, with its middle held. A reconstruction may have been missed, and no other thickness was tried.", "The values leave out spin–orbit coupling."], "values": {"mean_surface_energy_J_per_m2": 2.13, "work_function_eV": [4.9, 4.98], "mean_tensile_surface_stress_averaged_over_directions_N_per_m": 2.3, "outer_atoms_move_out_from_slab_middle_A": [{"Si": -0.12}, {"Si": -0.07}]}, "structure": {"cell": {"a": 5.217, "b": 3.423, "c": 11.401, "beta": 90.28}, "sites": [["Ni", "2e", 0.0028, 0.25, 0.3506], ["Ni", "2e", 0.5063, 0.25, 0.9011], ["Ni", "2e", 0.5065, 0.25, 0.4096], ["Pt", "2e", 0.0048, 0.25, 0.8423], ["Si", "2e", 0.1781, 0.25, 0.5401], ["Si", "2e", 0.2009, 0.25, 0.0415], ["Si", "2e", 0.6632, 0.25, 0.219], ["Si", "2e", 0.676, 0.25, 0.6957]], "relaxed_in": "r²SCAN", "starting_structure": "an ordered model of a disordered alloy, made by putting other elements into a structure from the Materials Project or the Crystallography Open Database and relaxing it with the learned potential PET-OMat", "slab": {"atoms": 32, "thickness_A": 10.4, "surface_cell": {"a": 3.42, "b": 11.4, "gamma": 90.0}}}, "ground_state": {"method": "r²SCAN", "program": "dft", "energy_above_hull_meV_per_atom": 6, "magnetic_order": "none"}, "notes_on_the_results": {"notes": ["Another cut of this face gives 2.15 J/m², as the mean of its two sides."]}, "run_times": {"this_property": ["The learned potential PET-OMat, first guess at the structure, which DFT may not use (16 atoms): 10 s on 4 vCPUs (AMD EPYC).", "The learned potential PET-OMat, screening and relaxations of candidate slabs, 3 runs (at most 112 atoms): from 36 s (1 face) to 7.6 min (14 faces) on 16 vCPUs, summing to 10 min.", "r²SCAN relaxation in a fixed cell, 4 runs (cell with vacuum): from 30 s (32 atoms, 42 k-points, 6 steps) to 2.3 min (64 atoms, 24 k-points, 5 steps) on 16 vCPUs, summing to 5.1 min.", "r²SCAN single point, 8 runs: from 33 s (16 atoms, 1,040 k-points) to 2.1 min (64 atoms, 55 k-points, cell with vacuum) on 16 vCPUs, summing to 10 min.", "Together these used 6.7 vCPU-hours.", "These runs were for 4 cuts of its faces together."]}}